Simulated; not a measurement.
{"formula": "Zr11Rh4In9", "space_group": "Cmmm", "property": "electric field gradients and quadrupole couplings", "method": {"name": "r²SCAN", "program": "dft", "known_error": "In our tests on 74 crystals, none a known magnet or with a U, 83 quadrupole couplings lay typically 10% from the measured ones, but small ones can be far off, and in four salts with nearly degenerate d orbitals Fe's Mössbauer splittings were mostly 1.6 to 3 times too large."}, "notes": ["The gradients are for atoms at rest. Vzz is the tensor's principal value of largest size. A coupling is the size of eQVzz/h, for the isotope's tabulated quadrupole moment Q (Stone, IAEA, INDC(NDS)-0833, 2021). A site's number counts its element's sites in the structure's order.", "Spin–orbit coupling is left out, which can move the gradients at and beside In. In our tests it moved some heavy elements' by next to nothing, and Bi's in Bi₂Se₃ by over half.", "The gradients are those of the magnetic state, whose order, uneven filling of the orbitals or slight distortion can give a site a gradient or an asymmetry that the structure's symmetry forbids. Where it makes a site's atoms differ, the largest is given. An NQR line leaves out the hyperfine field of that order, which would split it."], "caution": "Some of these results are doubtful; see the notes after them.", "structure": {"cell": {"a": 14.079, "b": 20.944, "c": 3.381}, "sites": [["Zr", "2a", 0, 0, 0], ["Zr", "4g", 0.3152, 0, 0], ["Zr", "4i", 0, 0.1529, 0], ["Zr", "4i", 0, 0.3757, 0], ["Zr", "8p", 0.2411, 0.1738, 0], ["Rh", "8q", 0.1532, 0.397, 0.5], ["In", "2c", 0.5, 0, 0.5], ["In", "8q", 0.1043, 0.2603, 0.5], ["In", "8q", 0.1462, 0.0718, 0.5]], "relaxed_in": "r²SCAN", "starting_structure": "a calculated one from the Alexandria database"}, "values": {"sites": {"Zr1": {"Vzz_1e21_V_per_m2": 6.37, "asymmetry": 0.41, "isotope": "91Zr", "quadrupole_coupling_size_MHz": 27.1, "highest_NQR_line_MHz": 7.88}, "Zr2": {"Vzz_1e21_V_per_m2": 10.4, "asymmetry": 0.23, "isotope": "91Zr", "quadrupole_coupling_size_MHz": 44.2, "highest_NQR_line_MHz": 13.1}, "Zr3": {"Vzz_1e21_V_per_m2": -2.08, "asymmetry": 0.06, "isotope": "91Zr", "quadrupole_coupling_size_MHz": 8.85, "highest_NQR_line_MHz": 2.65}, "Zr4": {"Vzz_1e21_V_per_m2": 10.9, "asymmetry": 0.23, "isotope": "91Zr", "quadrupole_coupling_size_MHz": 46.2, "highest_NQR_line_MHz": 13.7}, "Zr5": {"Vzz_1e21_V_per_m2": 2.49, "asymmetry": 1.0, "isotope": "91Zr", "quadrupole_coupling_size_MHz": 10.6, "highest_NQR_line_MHz": 2.8}, "Rh": {"Vzz_1e21_V_per_m2": 11.6, "asymmetry": 0.2}, "In1": {"Vzz_1e21_V_per_m2": 7.65, "asymmetry": 0.06, "Vzz_axis": "along c (towards a neighbouring In)", "isotope": "115In", "quadrupole_coupling_size_MHz": 143, "highest_NQR_line_MHz": 23.8}, "In2": {"Vzz_1e21_V_per_m2": 7.77, "asymmetry": 0.71, "Vzz_axis": "along c", "isotope": "115In", "quadrupole_coupling_size_MHz": 145, "highest_NQR_line_MHz": 23.2}, "In3": {"Vzz_1e21_V_per_m2": -10.4, "asymmetry": 0.52, "Vzz_axis": "towards a neighbouring Rh", "isotope": "115In", "quadrupole_coupling_size_MHz": 193, "highest_NQR_line_MHz": 31.5}}}, "ground_state": {"method": "r²SCAN", "program": "dft", "energy_above_hull_meV_per_atom": 28, "magnetic_order": "ferromagnetic", "kind_of_order_is_decided_in_this_method": false}, "notes_on_the_results": {"notes": ["By Löwdin's projections, In1's p orbital along the axis of Vzz holds 0.74 electrons, and the two across it 0.90 each on average; In2's p orbital along the axis of Vzz holds 0.74 electrons, and the two across it 0.86 each on average; In3's p orbital along the axis of Vzz holds 0.90 electrons, and the two across it 0.77 each on average. These counts move charge from anions to cations, so they compare only between sites with like neighbours, and to about 0.03 electron. In our tests an imbalance of under 0.2 electron followed the gradient poorly.", "At Zr1, Zr2, Zr3, Zr4, Zr5 and Rh, a coarser mesh of k-points may change the gradient by up to a quarter, or by 0.04 × 10²¹ V/m² where it is small.", "Where the asymmetry is near 1, Vzz's sign and axis say little.", "The remaining notes are on the crystal's structure and ground state.", "The magnetic order is undecided, since a rougher run with opposed spins, which are slight within the atomic spheres, ended near or below parallel spins and wasn't followed up. DFT often gives a metal weak moments that the real one lacks, so this one's may not be real."]}, "run_times": {"this_property": ["r²SCAN single point with electric field gradients, 2 runs (24 atoms, spin-polarised): 2.5 min (192 k-points) and 4.8 min (360 k-points) on 16 vCPUs (Intel Xeon).", "r²SCAN single point (24 atoms, 192 k-points, spin-polarised): 2.8 min on 16 vCPUs (Intel Xeon).", "Together these used 2.7 vCPU-hours."]}}